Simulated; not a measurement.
{"formula": "BaBiO2I", "space_group": "Cmcm", "property": "lattice thermal conductivity", "of": {"temperature_K": 300}, "method": {"name": "the phonons' Boltzmann equation with three-phonon, four-phonon and isotope scattering, and wave-like tunnelling between branches, on forces from r²SCAN", "program": "The DFT code, phono3py 4.13 and FourPhonon 1.3, with our own scripts for the force constants", "known_error": "In our test of r²SCAN near 300 K on 44 crystals that are bonded in three dimensions, it lay typically 13% above single crystals' measured values and 50% above polycrystals', and one in ten was off by a factor of 2."}, "notes": ["The conductivity is a mean over directions, for the perfect lattice as it is at 0 K, whether or not that survives to this temperature.", "The force constants were fitted to the forces in 128 randomly displaced supercells, with Born charges found by perturbation theory with r²SCAN.", "The strongest bonds set the cubic forces' share, which says little of a loosely held atom.", "The carriers' medians are weighted by the heat that each mode carries, and that of the free path needn't be the product of the other two. These medians follow whichever modes still carry the heat, so more scattering can raise them.", "The carriers' speed along a direction is only its part that way, and the figures that name no direction are of the mean.", "Branches are counted from the lowest at each wavevector.", "The phonons' mesh has 990 wavevectors, and a listed mode's share of the heat is that of all its equivalent wavevectors together. The modes nearest Γ also stand for the longer waves that the mesh misses, so their shares, and those of the lowest frequencies, depend on the mesh.", "Tunnelling between branches is in the conductivity, and is left out of the shares of the heat and of the medians.", "Wavevectors q are in the reciprocal axes of the conventional cell. After ≡ comes the shortest equivalent one.", "The vibrations are calculated without spin–orbit coupling, which can shift them with such heavy atoms.", "The remaining notes are on the crystal's structure and ground state.", "With spin–orbit coupling a gap in r²SCAN is usually too narrow, so it needn't be nearer the real one than the gap without."], "caution": "Some of these results are doubtful; see the notes after them.", "structure": {"cell": {"a": 6.11, "b": 14.274, "c": 5.864}, "sites": [["Ba", "4c", 0, 0.1009, 0.25], ["Bi", "4c", 0, 0.432, 0.25], ["O", "8e", 0.2785, 0, 0], ["I", "4c", 0, 0.7527, 0.25]], "relaxed_in": "r²SCAN", "starting_structure": "a measured one from the Crystallography Open Database"}, "values": {"conductivity_W_per_m_K": 2.8, "conductivity_by_axis_W_per_m_K": {"a": 2.8, "b": 0.92, "c": 4.6}, "isotopically_pure_conductivity_W_per_m_K": 2.8, "conductivity_in_100_nm_grains_W_per_m_K": 2.2, "conductivity_by_axis_within_one_100_nm_grain_W_per_m_K": {"a": 2.1, "b": 0.62, "c": 3.7}, "frequency_below_which_heat_is_carried_in_100_nm_grains_cm-1": {"50%": 49, "90%": 321}, "percent_of_heat_by_the_lowest_three_branches_in_100_nm_grains": 53, "lattice_thermal_diffusivity_mm2_per_s": 1.9, "isochoric_heat_capacity_MJ_per_m3_K": 1.46, "heat_carriers": {"median_free_path_nm": 19, "median_speed_km_per_s": 1.6, "median_lifetime_ps": 13, "percent_of_heat_capacity_that_carries_half_the_heat": 3.6}, "heat_carriers_along_the_best_direction": {"median_speed_km_per_s": 1.6, "median_lifetime_ps": 11, "percent_of_heat_capacity_that_carries_half_the_heat": 3.0}, "heat_carriers_along_the_worst_direction": {"median_speed_km_per_s": 1.1, "median_lifetime_ps": 26, "percent_of_heat_capacity_that_carries_half_the_heat": 0.37}, "frequency_below_which_heat_is_carried_cm-1": {"50%": 42, "90%": 300}, "percent_of_heat_by_frequency_cm-1": {"0 to 50": 62, "50 to 100": 16, "100 to 150": 2, "150 to 200": 1, "200 to 250": 3, "250 to 300": 6, "300 to 350": 6, "over 350": 5}, "percent_of_heat_by_branch": {"1": 20, "2": 22, "3": 21, "4": 2, "5": 1, "6": 2, "7 to 30": 32}, "modes_that_carry_the_most_heat": [{"branch": 3, "at": "q = (1/9, 0, 0)", "equivalent_wavevectors": 2, "frequency_cm-1": 22, "speed_km_per_s": 3.5, "lifetime_ps": 61, "percent_of_heat": 2.0}, {"branch": 3, "at": "q = (1/9, 0, 1/11)", "equivalent_wavevectors": 4, "frequency_cm-1": 27, "speed_km_per_s": 3.2, "lifetime_ps": 38, "percent_of_heat": 1.6}, {"branch": 3, "at": "q = (0, 0, 1/11)", "equivalent_wavevectors": 2, "frequency_cm-1": 21, "speed_km_per_s": 3.8, "lifetime_ps": 45, "percent_of_heat": 1.5}, {"branch": 3, "at": "q = (1/9, 1/5, 1/11)", "equivalent_wavevectors": 8, "frequency_cm-1": 29, "speed_km_per_s": 3.0, "lifetime_ps": 22, "percent_of_heat": 1.4}, {"branch": 2, "at": "q = (1/9, 0, 1/11)", "equivalent_wavevectors": 4, "frequency_cm-1": 18, "speed_km_per_s": 2.2, "lifetime_ps": 72, "percent_of_heat": 1.4}, {"branch": 3, "at": "q = (0, 1/5, 1/11)", "equivalent_wavevectors": 4, "frequency_cm-1": 24, "speed_km_per_s": 3.5, "lifetime_ps": 30, "percent_of_heat": 1.4}, {"branch": 3, "at": "q = (1/9, 1/5, 0)", "equivalent_wavevectors": 4, "frequency_cm-1": 24, "speed_km_per_s": 3.2, "lifetime_ps": 31, "percent_of_heat": 1.3}, {"branch": 2, "at": "q = (1/9, 1/5, 1/11)", "equivalent_wavevectors": 8, "frequency_cm-1": 20, "speed_km_per_s": 2.1, "lifetime_ps": 39, "percent_of_heat": 1.2}], "heat_capacity_weighted_anharmonic_linewidth_percent_of_frequency": 2.3, "cubic_forces_at_classical_thermal_displacements_percent_of_harmonic": 18, "four_phonon_percent_of_heat_carrying_phonons_scattering": 10, "tunnelling_percent_of_conductivity": 4}, "ground_state": {"method": "r²SCAN", "program": "dft", "energy_above_hull_meV_per_atom": 0, "magnetic_order": "none"}, "notes_on_the_results": {"notes": ["The conductivity would be 12% higher without four-phonon scattering, and 1% lower in the relaxation-time approximation.", "Our own correction for the longest sound waves, which phono3py's mesh samples poorly, gives 7% of the conductivity.", "The grains' walls are taken to scatter every phonon. The conductivity in grains includes 0.10 W/(m K) of tunnelling, which was calculated again with the walls' scattering added to the modes' widths. The values by axis within one grain include tunnelling.", "Tunnelling isn't calculated again for the mean values without four-phonon scattering and with one isotope of each element, but is held at 0.10 W/(m K).", "By the fitted force constants, the lowest optical mode at Γ is 54 cm⁻¹, moving the atoms mostly along a, with 75% of its kinetic energy on I and 16% on Bi; and the lowest mode of the waves that double the cell, at the zone-boundary point q = (1, 0, 0) ≡ (0, 1, 0), is 25 cm⁻¹, moving the atoms mostly along a, with 55% of its kinetic energy on Bi and 35% on Ba. Under 40 cm⁻¹ the fit can be off by tens of cm⁻¹, and can hide a weak instability. A mode can be low because its atoms are heavy, so these shares needn't show which atom is held most loosely.", "A separate calculation of its harmonic spectrum, by frozen waves, found no imaginary mode at its own wavevectors.", "The remaining notes are on the crystal's structure and ground state.", "Without spin–orbit coupling, a wide gap in r²SCAN of an oxide of Bi is typically within about 10% of the measured edge of absorption."]}, "run_times": {"this_property": ["Drawing of randomly displaced supercells: 2 s on 4 vCPUs (AMD EPYC).", "r²SCAN single point, 108 runs: from 9 s (30 atoms, 4 k-points) to 42 s (50 atoms, 4 k-points) on 4 vCPUs (AMD EPYC), summing to 45 min.", "r²SCAN single point, 24 runs (50 atoms): from 12 s to 19 s (both of those: 6 k-points) on 16 vCPUs (AMD EPYC), summing to 6.2 min.", "r²SCAN DFPT permittivity and Born charges with their ground state (10 atoms, 36 k-points, further k-points of its own for the field's response): 13 s on 16 vCPUs (AMD EPYC).", "phono3py and FourPhonon, phonon Boltzmann transport with three-phonon scattering and randomly sampled four-phonon processes, after a fit of force constants to given forces (10 atoms, 990 three-phonon q-points): 6.2 min on 16 vCPUs (AMD EPYC).", "Together these used 6.4 vCPU-hours."]}}